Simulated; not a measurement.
{"formula": "TaCoRuGa", "space_group": "F-43m", "property": "altermagnetism and spin splitting", "method": {"name": "r²SCAN", "program": "dft", "known_error": "Its classing of a given order agreed with a second analysis for all 137 antiferromagnets in our tests, so it is as sure as the calculated order and structure."}, "notes": ["The values leave out spin–orbit coupling.", "The remaining notes are on the crystal's structure and ground state.", "r²SCAN puts the magnetic metals Cr, Fe and Co too low in energy beside many of their compounds, so one that has been made can seem unstable, most of all where that element is among its competing phases.", "r²SCAN can give a metal moments that are too large, or that the real one lacks, and can choose the wrong order."], "structure": {"cell": {"a": 6.06}, "sites": [["Ta", "4a", 0, 0, 0], ["Co", "4c", 0.25, 0.25, 0.25], ["Ru", "4d", 0.75, 0.75, 0.75], ["Ga", "4b", 0.5, 0.5, 0.5]], "relaxed_in": "r²SCAN", "starting_structure": "a calculated one from the Open Quantum Materials Database"}, "values": {"is_altermagnet": false, "largest_spin_moment_within_a_sphere_μB": 1.38}, "ground_state": {"method": "r²SCAN", "program": "dft", "energy_above_hull_meV_per_atom": 76, "magnetic_order": "antiferromagnetic"}, "notes_on_the_results": {"notes": ["In the calculated order, spins are opposed in 2/3 of the Co–Co pairs at 4.29 Å and in none at 6.06 Å. The real crystal's pattern can be another.", "It isn't an altermagnet, since a translation takes one spin's atoms to the other's, which makes the two spins' bands the same at every k-point. None of the orders that were searched is one."]}}